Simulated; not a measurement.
{"formula": "Cs2HgTaBr6", "space_group": "Pmmn", "property": "orbital make-up of the electronic states", "method": {"name": "r²SCAN+rVV10, with Löwdin's projections of the states", "program": "our DFT code", "known_error": "In our tests on 61 crystals, our DFT code and VASP agreed within 0.05 eV on a centre and 1 point on a share nine times in ten, but another choice of orbitals often changes a share by 10 to 60% of itself, and typically moves a centre by 0.1 eV, or by 0.3 for an early metal's d and 0.7 for a metal's p."}, "notes": ["Our DFT code projects the states on free atoms' orbitals, made orthogonal by Löwdin's method, and our own script averages over energy, so counts and shares are approximate.", "A shell's centre is the mean energy of the middle 80% of its filled states, over all its element's atoms, and its marks are the means around their 10% and 90% points. Its count includes its share of the bonds, so a formally empty shell has one too.", "Energies are from the valence-band top, and states are counted down to −17 eV. A shell may have gaps between its marks, so its centre is a mean and needn't be a level. Weight in a distant band can pull a mark far out, and the centre too.", "The shares of the highest filled and the lowest empty state are means over any states that are degenerate with them. Those within 0.3 eV can differ, since a flatter band nearby can outweigh that state.", "The rest of the states lies in shells that aren't named, such as most elements' outer s, or in no orbital, as between the atoms. Most metals' empty p shells aren't projected on, so their neighbours' counts and shares take in part of that weight.", "The empty d shell of Cs isn't projected on, so the other atoms' shares take in part of that weight.", "The remaining notes are on the crystal's structure and ground state.", "Without a U, the gap in r²SCAN+rVV10 of a compound with moments on an open d shell can be several times too narrow.", "The magnetic orders were compared without spin–orbit coupling, which is strong on Ta, and can change which is lowest.", "r²SCAN+rVV10 can choose the wrong magnetic order, or give one to a crystal that really has none."], "caution": "The crystal's structure or ground state is in some doubt; see the notes after the results.", "structure": {"origin_choice": 2, "cell": {"a": 7.424, "b": 11.367, "c": 9.622}, "sites": [["Cs", "4e", 0.25, 0.0082, 0.1968], ["Hg", "2a", 0.25, 0.25, 0.6717], ["Ta", "2b", 0.25, 0.75, 0.8168], ["Br", "4e", 0.25, 0.5227, 0.8211], ["Br", "4f", 0.5078, 0.25, 0.371], ["Br", "4f", 0.5084, 0.25, 0.9899]], "relaxed_in": "r²SCAN+rVV10", "starting_structure": "a calculated one from the Alexandria database"}, "values": {"filled_shells": {"Cs 5p": {"electrons_per_atom": 6.0, "centre_eV": -9.0, "lower_mark_eV": -9.1, "upper_mark_eV": -8.9}, "Hg 5d": {"electrons_per_atom": 10.0, "centre_eV": -5.72, "lower_mark_eV": -5.8, "upper_mark_eV": -5.4}, "Ta 5d": {"electrons_per_atom": 3.5, "centre_eV": null, "lower_mark_eV": null, "upper_mark_eV": -0.1}, "Br 4p": {"electrons_per_atom": 5.5, "centre_eV": -3.67, "lower_mark_eV": -5.2, "upper_mark_eV": -2.6}}, "shares_within_0.3_eV_of_the_valence_band_top_percent": {"Ta 5d": 70, "Br 4p": 25, "the rest": 5}, "shares_within_0.3_eV_of_the_conduction_band_bottom_percent": {"Ta 5d": 74, "Br 4p": 21, "the rest": 6}, "shares_of_the_highest_filled_state_percent": {"Ta 5d": 70, "Br 4p": 26, "the rest": 4}, "shares_of_the_lowest_empty_state_percent": {"Ta 5d": 74, "Br 4p": 19, "the rest": 7}}, "ground_state": {"method": "r²SCAN+rVV10", "program": "our DFT code", "energy_above_hull_meV_per_atom": 114, "magnetic_order": "antiferromagnetic", "kind_of_order_is_decided_in_this_method": false}, "notes_on_the_results": {"notes": ["Part of Ta 5d lies far down, among the s bands, which pull its lower mark down to −10.2 eV, and can pull its centre too, which comes out at −4.02 eV, so neither is given as a value.", "The highest energy at which Cs 5p holds most of the states is −8.91 eV, and the next band begins 2.50 eV above that.", "These states are calculated without spin–orbit coupling, which would split Br 4p, Cs 5p, Hg 5d and Ta 5d.", "The remaining notes are on the crystal's structure and ground state.", "The magnetic order is undecided, since the lowest states are too close to rank with confidence. The spins lie 7.4 Å or more apart and hardly couple, so they would be paramagnetic at all but the lowest temperatures.", "The gap depends on the order: in r²SCAN+rVV10 and on the same k-points, another state, with a net moment of 1.0 μB per formula unit, has a gap that is 0.23 eV narrower."]}, "run_times": {"this_property": ["Our DFT code, r²SCAN+rVV10 single point with density of states (40 atoms, 3×3×3 k-mesh, 5×5×5 k-mesh for the density of states, spin-polarised): 6.2 min on 16 vCPUs (Intel Xeon)."]}}